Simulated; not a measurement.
{"formula": "AgScSe2", "space_group": "P-3m1", "property": "point defect", "of": {"defect": "Mg on Sc's site"}, "method": {"name": "r²SCAN supercell at one k-point, searched from several starting structures in PBEsol, corrected for its size, and set against HSE06's band edges", "program": "VASP 6.6.1, with our DFT code for the band edges and the permittivity, and pydefect 0.10.1 for the correction", "known_error": "Twenty-four acceptors' levels were 0.26 eV from measured ones on average, and mostly too deep; formation energies were 0.5 eV off for Schottky and Frenkel pairs, nearly all in halides, and a like calculation of neutral oxygen vacancies was 0.8 eV off."}, "notes": ["Charges from +1 to −1 were calculated, in a supercell of 48 atoms whose images lie 10.2 Å apart. There, at one mean-value k-point, away from Γ, VASP relaxed eight defect structures with PBEsol, and then, with r²SCAN, the best at each charge that the defect held. A relaxation stops, often at its first step in the second functional, once it is predicted to gain under 4 meV more in the first or 8 meV in the second, and that gain is counted. One that runs out of steps may have up to 50 meV left. The size correction (after Kumagai and Oba) uses a static permittivity of 16 to 27 by axis.", "Only the nearest neighbours are listed, so longer bonds may be left out.", "The remaining notes are on the crystal's structure and ground state.", "r²SCAN puts Cu's and Ag's filled d levels too high, so such a compound's gap is typically 0.6 to 1.1 eV too narrow, and can close."], "structure": {"cell": {"a": 3.896, "c": 6.627}, "sites": [["Ag", "1a", 0, 0, 0], ["Sc", "1b", 0, 0, 0.5], ["Se", "2d", "1/3", "2/3", 0.2683]], "relaxed_in": "r²SCAN", "starting_structure": "a calculated one from the Materials Project"}, "values": {"host_band_gap_eV": 1.52, "stable_charges": [0, -1], "transition_levels": [{"charges": "0/-1", "above_valence_band_eV": 0.01, "below_conduction_band_eV": 1.51, "kind": "shallow acceptor"}], "formation_energy_with_fermi_level_at_valence_band_top_eV": {"0": 0.73, "-1": 0.74}, "formation_energy_with_fermi_level_in_mid_gap_eV": -0.02, "growth_for_these_energies": {"favours_the_defect": "most", "chemical_potentials_from_elements_at_0_K_eV": {"Mg": -2.94, "Sc": -4.86}, "in_equilibrium_with": ["solid Ag₂Se from the Materials Project", "solid AgSe₂ (structure by analogy)", "solid MgSc₂Se₄ from the Materials Project"]}}, "ground_state": {"method": "r²SCAN", "program": "our DFT code", "energy_above_hull_meV_per_atom": 0, "magnetic_order": "none"}, "notes_on_the_results": {"notes": ["Aligned by the mean electrostatic potential, HSE06's valence-band top lies 0.27 eV below r²SCAN's, and its conduction-band bottom 0.26 eV above r²SCAN's, whose gap is 0.98 eV with the supercell's settings. Unless it is said below, a deep level stays put while those edges move, so its depth changes by that edge's shift.", "The level (0/−1) is shallow: no deeper state of its hole was found by a search that began in PBEsol, and a hydrogen-like model with a calculated band mass of 0.41 free-electron masses binds it by roughly 0.011 eV.", "At a charge of −1, it has 6 Se at 2.76 Å and 2 Ag at 3.29 Å, where Sc had 6 Se at 2.72 Å and 2 Ag at 3.31 Å.", "With the Fermi level less than 0.77 eV below the conduction-band bottom its energy is below zero, so it would form until it had pushed the Fermi level back."]}, "run_times": {"this_property": ["Our DFT code, r²SCAN single point (4 atoms, 144 k-points): 5 s on 4 vCPUs (AMD EPYC).", "Our DFT code, HSE06 single point with band energies (4 atoms, 196 k-points, bands at 3 k-points): 34 s on 16 vCPUs (AMD EPYC).", "Our DFT code, r²SCAN single point with band energies (4 atoms, 243 k-points, bands at 4 k-points): 5 s on 4 vCPUs (AMD EPYC).", "Our DFT code, r²SCAN DFPT Γ-point phonons, permittivity and Born charges with their ground state (4 atoms, 196 k-points, 405-point k-mesh for the density and further k-points of its own for the field's response): 72 s on 4 vCPUs (AMD EPYC).", "pydefect, finite-size charge corrections, 7 runs: 2 to 3 s each on 4 vCPUs (AMD EPYC), summing to 16 s.", "Its runs, timed or not, include those on the perfect crystal, and any on an element, but not those behind its hull of competing phases."]}}